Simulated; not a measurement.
{"formula": "EuOCl", "space_group": "P4/nmm", "property": "relaxed structure and formation energy", "method": {"name": "r²SCAN", "program": "dft", "known_error": "On oxides and halides in our tests, it missed measured formation enthalpies by 0.07 eV per atom and volumes by 1% on average. Its competing phases and elements may have used one too. Put on one zero, their energies agreed within 0.13 meV per atom in nine of ten, but about one magnetic run in fifty ended in another state."}, "notes": ["A learned potential took the relaxation's first steps, and DFT finished it. No distortion of lower symmetry was looked for, except any that an order of spins or orbitals brings, so the crystal may be unstable against one.", "The hull is built from a list of measured and predicted phases of these elements, in the same method. Most of those were relaxed by a learned potential and then loosely by DFT, which in a few left the potential's cell as it was.", "The formation energy is relative to distorted bcc Eu (antiferromagnetic in r²SCAN), O₂ molecules and Cl₂ molecules.", "r²SCAN can make the volume of a compound of divalent Eu 5% too small. It also binds trivalent Eu too weakly, by about 0.6 eV for each Eu atom beyond its usual error, in our test against measurement.", "r²SCAN can choose the wrong magnetic order in a metal."], "caution": "Some of these results are doubtful; see the notes after them.", "values": {"formation_energy_eV_per_atom": -2.894, "energy_above_hull_meV_per_atom": 0, "cohesive_energy_eV_per_atom": 5.0, "band_gap_eV": 0.0, "states_at_fermi_level_per_eV_per_atom": 0.24, "unenhanced_sommerfeld_coefficient_mJ_per_K2_per_mol_of_atoms": 0.57, "density_g_per_cm3": 6.32, "volume_Å3_per_atom": 17.81, "magnetic_order": "ferromagnetic", "kind_of_order_is_decided_in_this_method": false, "net_moment_μB_per_formula_unit": 6.0, "dimensions_of_bonding": 3, "is_polar": false, "nearest_neighbours_Å": {"Eu–O": 2.3, "Eu–Cl": 3.08}, "neighbours": {"Eu": "4 O at 2.30 Å and 5 Cl (4 at 3.08 and 1 at 3.18 Å) [1 more Cl at 3.74 Å]", "O": "4 Eu at 2.30 Å", "Cl": "5 Eu (4 at 3.08 and 1 at 3.18 Å)"}, "shortest_distances_of_other_pairs_Å": {"Eu–Eu": 3.67}, "lowest_mixture_of_other_formulas": [{"formula": "Eu3O4Cl", "space_group": "Cmcm", "share_of_atoms": 0.444, "formation_energy_eV_per_atom": -3.028, "structure_is_by_analogy": true}, {"formula": "Eu2Cl5", "space_group": "C2/c", "share_of_atoms": 0.389, "formation_energy_eV_per_atom": -2.617, "structure_is_by_analogy": true}, {"formula": "EuO2", "space_group": "C2/m", "share_of_atoms": 0.167, "formation_energy_eV_per_atom": -2.653, "structure_is_by_analogy": true}], "energy_above_that_mixture_meV_per_atom": -88}, "measured": ["Measured at an unlisted temperature: a = 3.965 Å and c = 6.695 Å (Bärnighausen et al., Zeitschrift für anorganische und allgemeine Chemie 338, 250, 1965; COD 1542170). The relaxed volume is 1.5% larger. In the measured cell, the relaxed fractional coordinates put every atom within 0.03 Å of its measured place.", "The measured enthalpy of formation is −3.121 eV per atom, by solution calorimetry, taken here to be of the form with space group P4/nmm (Burns, thesis, 1995).", "A measured enthalpy of formation is usually for about 298 K, and from the elements in their standard states. It includes zero-point motion and the heat that the compound and its elements take up from 0 K, which a calculated formation energy leaves out.", "Measured: density 6.42 g/cm³.", "Measured: formation enthalpy -903.4 kJ/mol (solution calorimetry in 1.000 N HCl).", "Measured: formation enthalpy -903.4 kJ/mol, or -3.121 eV/atom (solution calorimetry in 1.000 N HCl).", "Measured: volume 17.54 Å³/atom (diffraction)."], "structure": {"origin_choice": 2, "cell": {"a": 3.929, "c": 6.919}, "sites": [["Eu", "2c", 0.25, 0.25, 0.1734], ["O", "2a", 0.75, 0.25, 0], ["Cl", "2c", 0.25, 0.25, 0.6329]], "relaxed_in": "r²SCAN", "before_relaxation": {"source": "a measured one from the Crystallography Open Database", "space_group": "P4/nmm", "origin_choice": 2, "cell": {"a": 3.965, "c": 6.695}, "sites": [["Eu", "2c", 0.25, 0.25, 0.17], ["O", "2a", 0.75, 0.25, 0], ["Cl", "2c", 0.25, 0.25, 0.63]]}}, "notes_on_the_results": {"notes": ["The states at the Fermi level are averaged over about 0.1 eV. Its bands overlap so little that this average may be what gives it most of them, so they and the Sommerfeld coefficient are only rough.", "Another structure of this formula, one built by analogy with a form of YOCl, in space group R-3m, lies 28 meV per atom above the crystal.", "The relaxed crystal is itself among the listed phases, one from the Materials Project, and the Materials Project or the COD lists a sample in its space group.", "Its Eu has a moment of about 6 μB, which marks it as trivalent, or nearly so. The real trivalent ion has no moment in its ground state, since its orbital moment, which is left out here, cancels its spin. r²SCAN also puts its one empty majority-spin 4f level at or just above the Fermi level, which closes any real gap or makes it far too narrow.", "The magnetic order is undecided, since the lowest states are too close to rank with confidence.", "Any gap is under 0.05 eV, as the valence and conduction bands touch or nearly do. r²SCAN puts europium's filled 4f states too high, which often closes a gap, and then makes its magnetic order unreliable. In that functional the crystal's electrons nearly fill whole bands, so the real one may well be a semiconductor."]}, "run_times": {"relaxation_and_ground_state": ["r²SCAN single point, 10 runs (spin-polarised): from 6 s (6 atoms, 96 k-points) to 20 s (6 atoms, 810 k-points) on 4 vCPUs (AMD EPYC), summing to 2.2 min.", "r²SCAN single point, 3 runs (12 atoms, spin-polarised): from 7 s (144 k-points, light settings) to 10 s (400 k-points) on 16 vCPUs (AMD EPYC), summing to 25 s.", "r²SCAN relaxation (6 atoms, 384 k-points, spin-polarised, 6 steps): 10 s on 16 vCPUs (AMD EPYC).", "r²SCAN single point with band energies, 2 runs (6 atoms, 800 k-points, spin-polarised): 9 s (bands at 205 k-points) and 11 s (bands at 593 k-points) on 16 vCPUs (AMD EPYC).", "r²SCAN single point with band energies, 2 runs (6 atoms, 800 k-points, spin-polarised): 14 s (bands at 3 k-points) and 17 s (bands at 18 k-points) on 4 vCPUs (AMD EPYC).", "Together these used 26 vCPU-minutes."]}}